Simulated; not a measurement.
{"formula": "NbBO4", "space_group": "I4_1/amd", "property": "Seebeck coefficient against doping and temperature", "of": {"carriers": "holes"}, "method": {"name": "Boltzmann equation at a constant relaxation time, on HSE06's bands with spin–orbit coupling, as our own script fitted them to its levels and r²SCAN's", "program": "The DFT code and BoltzTraP2 26.3.1"}, "notes": ["BoltzTraP2 interpolated the bands from 159 k-points that symmetry leaves distinct, and misses further points near the edges by about 1 meV.", "Each mass is that of one parabolic band with as many holes and the same conductivity or Seebeck coefficient.", "The values without an axis are for grains of all orientations side by side.", "While one sign of carrier conducts, the coefficient depends on how the relaxation time changes with energy, and not on its length. The second set of values has scattering in proportion to the density of states, which in doped crystals missed measurements by more, nearly always falling short, and sometimes had the wrong sign.", "Doping only moves the Fermi level in the static crystal's bands, which is crude at 10²¹ per cm³. Phonon drag and polarons are left out, and whether the crystal can be so doped or so heated isn't calculated.", "The remaining notes are on the crystal's structure and ground state.", "In a wide-gap oxide of Ti, V, Nb, Ta, Mo or W, the gap in r²SCAN is typically 0 to 15% below the measured edge of absorption, by our tests."], "caution": "Some of these results are doubtful; see the notes after them.", "values": {"net_doping_per_cm3": [1e+18, 1e+19, 1e+20, 1e+21], "seebeck_coefficient_microvolt_per_K": {"300 K": [631, 433, 238, 75], "600 K": [712, 514, 317, 137], "900 K": [769, 571, 374, 190]}, "seebeck_coefficient_with_scattering_by_density_of_states_microvolt_per_K": {"300 K": [594, 396, 206, 50], "600 K": [670, 472, 276, 91], "900 K": [713, 515, 317, 127]}, "seebeck_coefficient_by_axis_microvolt_per_K": {"a": {"300 K": [629, 431, 236, 71], "600 K": [706, 507, 310, 128], "900 K": [759, 561, 364, 179]}, "c": {"300 K": [638, 440, 249, 94], "600 K": [742, 544, 348, 169], "900 K": [805, 607, 410, 223]}}, "conductivity_over_relaxation_time_1e18_per_ohm_m_s": {"300 K": [0.015, 0.15, 1.4, 14], "600 K": [0.014, 0.14, 1.4, 13], "900 K": [0.013, 0.13, 1.3, 12]}, "conductivity_over_relaxation_time_by_axis_1e18_per_ohm_m_s": {"a": {"300 K": [0.018, 0.18, 1.8, 17], "600 K": [0.017, 0.17, 1.7, 15], "900 K": [0.015, 0.15, 1.5, 14]}, "c": {"300 K": [0.0069, 0.069, 0.68, 7.8], "600 K": [0.0075, 0.075, 0.76, 8.3], "900 K": [0.0082, 0.082, 0.82, 8.7]}}, "fermi_level_below_the_valence_band_top_eV": {"300 K": [-0.13, -0.07, 0.0, 0.12], "600 K": [-0.31, -0.19, -0.06, 0.1], "900 K": [-0.51, -0.33, -0.15, 0.06]}, "conductivity_mass_in_electron_masses": {"300 K": [1.9, 1.9, 2.0, 2.1], "600 K": [2.1, 2.1, 2.1, 2.2], "900 K": [2.2, 2.2, 2.2, 2.4]}, "seebeck_mass_in_electron_masses": {"300 K": [2.9, 2.9, 2.8, 2.6], "600 K": [2.7, 2.7, 2.7, 2.7], "900 K": [2.8, 2.8, 2.8, 2.9]}, "highest_power_factor_over_relaxation_time_1e10_W_per_m_K2_s": {"300 K": 9.7, "600 K": 24, "900 K": 43}, "doping_at_that_power_factor_per_cm3": {"300 K": 3e+20, "600 K": 9e+20, "900 K": 1e+21}, "seebeck_coefficient_at_that_power_factor_microvolt_per_K": {"300 K": 153, "600 K": 144, "900 K": 190}, "gap_of_these_bands_eV": 4.24}, "structure": {"origin_choice": 2, "cell": {"a": 6.238, "c": 5.474}, "sites": [["Nb", "4a", 0, 0.75, 0.125], ["B", "4b", 0, 0.25, 0.375], ["O", "16h", 0, 0.0719, 0.2]], "relaxed_in": "r²SCAN", "starting_structure": "a measured one from the Crystallography Open Database"}, "ground_state": {"method": "r²SCAN", "program": "dft", "energy_above_hull_meV_per_atom": 0, "magnetic_order": "none"}, "notes_on_the_results": {"notes": ["The bands are r²SCAN's, corrected by a fit to HSE06's own levels at 52 k-points. Near the edges the fit misses a point that is left out of it by about 2 meV, on average.", "The bands have a gap of 4.24 eV, against a gap of 3.12 eV in r²SCAN with spin–orbit coupling.", "Within 0.3 eV of their top, the valence bands have maxima at a point near k = (0, 0, 0.21) (2 valleys). Here k is in the reciprocal axes of the conventional cell. Valleys with a barrier of under 15 meV between them count as one.", "The highest power factor is sought among the dopings of 10¹⁷ to 10²¹ per cm³ that give the coefficient the carriers' own sign, and leave the Fermi level within 0.5 eV of the gap. At 900 K it is still rising at one of those limits."], "on_the_method": {"known_error": "In our only tests with gaps over 1 eV in r²SCAN, on three oxides and TiCoSb, whose gaps reach 2.2 eV, it fell short of all 14 measured coefficients, typically by a third."}}, "run_times": {"this_property": ["r²SCAN+SOC single point with band energies, 3 runs (12 atoms, 5×5×5 k-mesh): from 6 s (bands at 16 k-points) to 23 s (bands at 131 k-points) on 16 vCPUs (AMD EPYC), summing to 39 s.", "r²SCAN+SOC single point with band energies (12 atoms, 5×5×5 k-mesh, bands at 9 k-points): 10 s on 4 vCPUs (AMD EPYC).", "Gaussian-process model of a hybrid's correction to the bands, 3 runs: 1 to 2 s each on 4 vCPUs (Intel Xeon), summing to 4 s.", "HSE06+SOC single point with band energies, 2 runs (12 atoms, 45 k-points, light settings): 67 s (bands at 19 k-points) and 2.5 min (bands at 24 k-points) on 16 vCPUs.", "BoltzTraP2, band interpolation and Boltzmann transport (12 atoms, 11 bands, 159 irreducible k-points): 8 s on 4 vCPUs (Intel Xeon).", "BoltzTraP2, band interpolation and search for valleys (12 atoms, 11 bands, 159 irreducible k-points): 3 s on 4 vCPUs (Intel Xeon).", "Together these used 70 vCPU-minutes."]}}